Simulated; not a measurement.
{"formula": "Sc5HfIn4", "space_group": "P4/mmm", "property": "plasma frequency and Fermi velocity", "method": {"name": "r²SCAN", "program": "The DFT code and BoltzTraP2 26.3.1", "known_error": "In our tests on 28 metals, its plasma frequencies missed the measured ones by 13% in the median and were mostly too high, most of all in the magnets Fe and FeSn, at 1.7 and 2.6 times the measured."}, "notes": ["BoltzTraP2 interpolated the bands from 2480 irreducible k-points. The sums over the Fermi surface are at 300 K, without spin–orbit coupling. The plasma frequency is Drude's, unscreened. All electrons are taken to have one mean free path λ, which isn't calculated. Correlations that make electrons heavier are left out.", "These are the figures of the magnetic order that is given, and can change much with that order.", "The remaining notes are on the crystal's structure and ground state.", "r²SCAN can give a metal moments that are too large, or that the real one lacks, and can choose the wrong order."], "caution": "The crystal's structure or ground state is in some doubt; see the notes after the results.", "values": {"plasma_frequency_eV": 2.98, "rms_fermi_velocity_1e5_m_per_s": 3.79, "resistivity_times_mean_free_path_1e-16_ohm_m2": 25.6, "lowest_plasma_frequency_eV": 0.94, "highest_plasma_frequency_eV": 3.59, "resistivity_times_mean_free_path_along_best_axis_1e-16_ohm_m2": 17.7, "resistivity_times_mean_free_path_along_worst_axis_1e-16_ohm_m2": 218}, "structure": {"cell": {"a": 3.18, "c": 22.225}, "sites": [["Sc", "1a", 0, 0, 0], ["Sc", "2g", 0, 0, 0.1989], ["Sc", "2g", 0, 0, 0.398], ["Hf", "1d", 0.5, 0.5, 0.5], ["In", "2h", 0.5, 0.5, 0.0989], ["In", "2h", 0.5, 0.5, 0.2961]], "relaxed_in": "r²SCAN", "starting_structure": "a calculated one from the Alexandria database"}, "ground_state": {"method": "r²SCAN", "program": "dft", "energy_above_hull_meV_per_atom": 39, "magnetic_order": "antiferromagnetic", "kind_of_order_is_decided_in_this_method": false}, "notes_on_the_results": {"notes": ["The plasma frequency is 3.59 eV in the ab plane and 0.94 along c, with a root mean square of 2.98. On their own k-mesh, these sums have 0.53 states per eV and atom at the Fermi level.", "The resistivity times λ is 17.7 × 10⁻¹⁶ Ω m² in the ab plane and 218 along c, with a harmonic mean of 25.6.", "The remaining notes are on the crystal's structure and ground state.", "The magnetic order is undecided, since the lowest states are too close to rank with confidence."]}, "run_times": {"this_property": ["r²SCAN single point with band energies, 14 runs (20 atoms, 242 k-points, spin-polarised): from 56 s (bands at 42 k-points) to 3.9 min (bands at 496 k-points) on 16 vCPUs (AMD EPYC), summing to 42 min.", "BoltzTraP2, band interpolation and Boltzmann transport, 5 runs (20 atoms, 36 bands): from 8 s (72 irreducible k-points) to 1.8 min (2,480 irreducible k-points) on 4 vCPUs (AMD EPYC), summing to 2.7 min.", "Together these used 11 vCPU-hours."]}}